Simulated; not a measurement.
{"formula": "HfCoRh4Zn2", "space_group": "P4/mmm", "property": "plasma frequency and Fermi velocity", "method": {"name": "r²SCAN", "program": "The DFT code and BoltzTraP2 26.3.1", "known_error": "In our tests on 28 metals, its plasma frequencies missed the measured ones by 13% in the median and were mostly too high, most of all in the magnets Fe and FeSn, at 1.7 and 2.6 times the measured."}, "notes": ["BoltzTraP2 interpolated the bands from 3968 irreducible k-points. The sums over the Fermi surface are at 300 K, without spin–orbit coupling. The plasma frequency is Drude's, unscreened. All electrons are taken to have one mean free path λ, which isn't calculated. Correlations that make electrons heavier are left out.", "These are the figures of the magnetic order that is given, and can change much with that order.", "The remaining notes are on the crystal's structure and ground state.", "r²SCAN puts the magnetic metals Cr, Fe and Co too low in energy beside many of their compounds, so one that has been made can seem unstable, most of all where that element is among its competing phases.", "r²SCAN can give a metal moments that are too large, or that the real one lacks, and can choose the wrong order."], "structure": {"cell": {"a": 4.298, "c": 6.118}, "sites": [["Hf", "1a", 0, 0, 0], ["Co", "1d", 0.5, 0.5, 0.5], ["Rh", "4i", 0, 0.5, 0.2632], ["Zn", "1b", 0, 0, 0.5], ["Zn", "1c", 0.5, 0.5, 0]], "relaxed_in": "r²SCAN", "starting_structure": "a calculated one from the Open Quantum Materials Database"}, "values": {"plasma_frequency_eV": 2.03, "rms_fermi_velocity_1e5_m_per_s": 1.76, "resistivity_times_mean_free_path_1e-16_ohm_m2": 27.6, "lowest_plasma_frequency_eV": 1.71, "highest_plasma_frequency_eV": 2.17, "resistivity_times_mean_free_path_along_best_axis_1e-16_ohm_m2": 24.4, "resistivity_times_mean_free_path_along_worst_axis_1e-16_ohm_m2": 37.3}, "ground_state": {"method": "r²SCAN", "program": "dft", "energy_above_hull_meV_per_atom": 48, "magnetic_order": "antiferromagnetic"}, "notes_on_the_results": {"notes": ["The plasma frequency is 2.17 eV in the ab plane and 1.71 along c, with a root mean square of 2.03. On their own k-mesh, these sums have 0.72 states per eV and atom at the Fermi level.", "The resistivity times λ is 24.4 × 10⁻¹⁶ Ω m² in the ab plane and 37.3 along c, with a harmonic mean of 27.6."]}, "run_times": {"this_property": ["r²SCAN single point with band energies, 25 runs (16 atoms, 384 k-points, spin-polarised): from 36 s (bands at 360 k-points) to 3.5 min (bands at 320 k-points) on 16 vCPUs, summing to 35 min.", "BoltzTraP2, band interpolation and Boltzmann transport, 5 runs (16 atoms): from 6 s (24 bands, 45 irreducible k-points) to 30 s (26 bands, 1,496 irreducible k-points) on 4 vCPUs (AMD EPYC), summing to 62 s.", "BoltzTraP2, band interpolation and Boltzmann transport (16 atoms, 26 bands, 3,968 irreducible k-points): 1.7 min on 32 vCPUs (AMD EPYC).", "Together these used 10 vCPU-hours."]}}